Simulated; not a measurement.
{"formula": "K2AgCuCl5", "space_group": "Cmc2_1", "property": "magnetic ground state among collinear orders", "method": {"name": "r²SCAN+U+rVV10 (U = 3 eV on Cu)", "program": "dft", "known_error": "It can choose the wrong order, or give one to a crystal that really has none, and on three antiferromagnets of divalent Cu in our tests, r²SCAN with a U made the strongest coupling 1.3 to 1.9 times the measured one. Its competing phases and elements may have used any of our builds. Put on one zero, their energies agreed within 0.13 meV per atom in nine of ten, but about one magnetic run in fifty ended in another state."}, "notes": ["The moments are spins alone, and a site's is that within a sphere whose radius is about 0.4 of its atom's shortest bond.", "A label such as Cl1 counts that element's sites, in the structure's order."], "caution": "Some of these results are doubtful; see the notes after them.", "values": {"magnetic_order": "antiferromagnetic", "kind_of_order_is_decided_in_this_method": false, "net_moment_μB_per_formula_unit": 0.0, "site_moments_μB": {"Ag": [0.17, -0.17], "Cu": [0.41, -0.41], "Cl1": [0.08, -0.08], "Cl2": [0.1, -0.1], "Cl3": [0.07, -0.07], "Cl5": [0.06, -0.06]}, "list_of_orders": [{"order": "the ground state's order (spins opposed in none of the Ag–Cu pairs at 3.62 Å, all at 6.27 Å and all of the Cu–Cu pairs at 6.42 Å)", "energy_meV_per_magnetic_atom": -1.0}, {"order": "parallel spins", "energy_meV_per_magnetic_atom": 0}, {"order": "spins opposed in none of the Ag–Cu pairs at 3.62 Å, none at 6.27 Å and all of the Cu–Cu pairs at 6.42 Å", "energy_meV_per_magnetic_atom": 0.3}, {"order": "spins opposed in all of the Ag–Cu pairs at 3.62 Å, none at 6.27 Å and all of the Cu–Cu pairs at 6.42 Å", "energy_meV_per_magnetic_atom": 3.5}]}, "structure": {"cell": {"a": 4.021, "b": 17.986, "c": 12.216}, "sites": [["K", "4a", 0, 0.1296, 0], ["K", "4a", 0, 0.1207, 0.3671], ["Ag", "4a", 0, 0.2119, 0.7018], ["Cu", "4a", 0, 0.4447, 0.1142], ["Cl", "4a", 0, 0.0386, 0.6945], ["Cl", "4a", 0, 0.2959, 0.3371], ["Cl", "4a", 0, 0.3137, 0.0584], ["Cl", "4a", 0, 0.358, 0.6846], ["Cl", "4a", 0, 0.5008, 0.951]], "relaxed_in": "r²SCAN+U+rVV10 (U = 3 eV on Cu)", "starting_structure": "a calculated one from the Alexandria database"}, "ground_state": {"method": "r²SCAN+U+rVV10", "program": "dft", "energy_above_hull_meV_per_atom": 50}, "notes_on_the_results": {"notes": ["By their coarse meshes of k-points, the list's energies can be several meV off.", "The crystal's relaxation moved far from the starting structure.", "The magnetic order is undecided, since the lowest states are too close to rank with confidence. One of them has a net moment of 1.0 μB per formula unit, and the values are for another. Spins are parallel out to 4.02 Å, and opposed in all of the Cu–Cu pairs at 6.42 Å and in all at 7.58 Å. The spins form (010) layers 2.0 to 7.0 Å apart, two up and two down.", "This is the lowest state found from 21 collinear starts. The list's distances and energies, per Cu, are from rougher runs with fewer k-points, on the structure relaxed from parallel spins. With the full k-points, and relaxed only where that promised a gain, this state lies 0.7 meV per Cu below parallel spins. Relaxing this order promised next to no gain, so its structure is the one to which the parallel start relaxed. The list leaves out further states, from +1.2 up.", "The electrons with a U may settle in several states, and this is the lowest that a search found in this cell.", "The crystal comes out as a metal with its U, which suits insulators: a U favours moments, and an order of charges or orbitals that would open a gap can be missed."]}}